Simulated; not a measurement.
{"fragment": "HiPr-amd", "formula": "C8H18N2", "abbreviations": {"HiPr-amd": "N,N'-diisopropylacetamidine, C8H18N2"}, "face": "NiAl(110)", "about": "Part of a network of reactions for the thermal atomic layer deposition of NiAl on itself. The slab was cut from the crystal at rev-vdW-DF2's lattice (a = 2.881 Å), and is 6.2 Å thick, with its lowest 50% of atoms held and Al and Ni outermost. In rev-vdW-DF2 it had the lowest surface energy of 8 endings of 5 low-index faces that aren't polar, each in its smallest cell, at chemical potentials midway between those of the film's equilibria with its two neighbouring solids. In rev-vdW-DF2's tests of this slab with Cl, CO and an adatom, a finer k-mesh than the energies' moved an energy of adsorption by up to 0.02 eV (1.2%), a wider cell (where the site was the same) by 0.01 eV (1.1%), and more held layers by 0.04 eV (2.9%), where the percentages are of those energies' mean size.", "method": "Plane-wave PAW DFT. rev-vdW-DF2 made the structures and vibrations, from starts that learned potentials proposed, and r²SCAN+rVV10, optB88-vdW and RPBE are single points on those structures. optB88-vdW is close kin to rev-vdW-DF2, so their agreement shows little, and RPBE has no dispersion, so it binds large fragments too weakly. A star marks what is adsorbed. Each fragment is alone in its cell on a clean face, where a film that grows is crowded and rough. Energies are electronic, with no zero-point energy unless they say so. The slab is Al56Ni56, with its lowest 56 atoms held, in a cell of 1.64 nm² by 25 Å, with a dipole correction. Its k-mesh is 2×2 shifted for structures and 3×3 for energies, which are extrapolated from a Gaussian smearing of 0.2 eV. Each energy had a search for lower electronic states. rev-vdW-DF2's also tested for a magnet, and the other methods have spin only where it found one. Free molecules and solids were relaxed in rev-vdW-DF2 too, in cells and meshes of their own, and each method has one cutoff for them and the slab. Atoms count as bonded within 1.22 times the sum of their covalent radii plus 0.1 Å, and hollows of different stacking aren't told apart. Wavenumbers are with the slab held still, so by the reduced mass the stretch of a bond to one of its atoms is too low, by up to about half where that atom is much the lighter.", "search": "The learned potential PET-MAD relaxed 112 starts, which were made by docking it at random sites. It then tried 96 changes to the lowest. Another learned potential relaxed 144 more starts. DFT relaxed 4 of the proposed structures.", "known_errors": ["Against 9 binding energies of H, O and small molecules on Ru, Rh and Ir, derived from measurements, the mean absolute error was 0.33 eV (29% of the mean size) in rev-vdW-DF2, 0.49 (43%) in r²SCAN+rVV10, 0.33 (29%) in optB88-vdW and 0.29 (25%) in RPBE. In rev-vdW-DF2, all of them were too strong. RPBE's error is mostly that of NH₃ and two alkanes, which it binds too weakly or not at all. In rev-vdW-DF2, 7 differences between them of over 0.2 eV (0.61 on average) were 25% off, and 100% had the right sign. So rev-vdW-DF2 missed our pass mark (0.2 eV and 25%, with differences under 50% off and 85% right in sign). Trends between faces are barely tested. No measured case had a halogen, a precursor or a large ligand, or was on Mo or a compound.", "A random 75 early fragments were searched again, about three times as hard and from another seed. In rev-vdW-DF2 that found a state over 0.1 eV lower (3% of a mean formation energy) in 6 of them, by at most 0.8 eV. The larger ones among them had had about 50 to 65 starts on PET-MAD, where later ones have 112."], "adsorption_energy_eV": {"reaction": "HiPr-amd(g) → HiPr-amd*", "rev-vdW-DF2": -1.4, "r²SCAN+rVV10": -1.47, "optB88-vdW": -1.56, "RPBE": -0.05, "range": "1.51 eV, 135% of their mean size (0.16 eV without RPBE)", "signs": "agree"}, "formation_energy_eV": {"reaction": "8 CH4(g) + 2 NH3(g) → HiPr-amd* + 10 H2(g)", "rev-vdW-DF2": 5.29, "r²SCAN+rVV10": 6.13, "optB88-vdW": 5.07, "RPBE": 8.2, "range": "3.13 eV, 51% of their mean size (1.06 eV without RPBE)", "signs": "agree"}, "desorption": {"about": "Whole, by detailed balance with an ideal gas, assuming that every collision sticks with no barrier, on 15 sites a nm². It may react sooner. The adsorbate's atoms vibrate harmonically on a rigid slab, with imaginary modes and those under 50 cm⁻¹ raised to that, which understates the entropy of what is loosely bound.", "°C": [200, 300, 400], "rev-vdW-DF2_zero_point_change_on_adsorbing_eV": 0.04, "free_energy_of_adsorption_at_10_Pa_eV": {"rev-vdW-DF2": [0.08, 0.37, 0.67], "r²SCAN+rVV10": [0.0, 0.3, 0.6], "optB88-vdW": [-0.08, 0.22, 0.51]}, "log10_rate_constant_per_s": {"rev-vdW-DF2": [4.6, 7.1, 8.8], "r²SCAN+rVV10": [3.9, 6.4, 8.2], "optB88-vdW": [3.0, 5.7, 7.6], "range": [1.6, 1.4, 1.2]}, "unbound_at_this_structure_or_too_weakly_bound_for_a_rate_in": ["RPBE"]}, "in_rev-vdW-DF2": {"bonded": "N to 1 Al", "bonds_to_the_slab_Å": {"N6–Al(s)": [2.03]}, "own_bonds_Å": {"C1–C5": 1.51, "C5–N6": 1.33, "N6–C7": 1.49, "C7–C9": 1.53, "C7–C13": 1.53, "C5–N17": 1.34, "N17–C19": 1.47, "C19–C21": 1.53, "C19–C25": 1.53}, "bader_charge_e": -0.17, "bader_charges_e": {"C1": 0.02, "C5": 1.06, "N6": -1.32, "C7": 0.31, "C9": 0.02, "C13": 0.01, "N17": -1.13, "C19": 0.37, "C21": 0.02, "C25": 0.01}, "work_function_eV": {"clean": 4.87, "with_it": 3.68}, "largest_move_of_a_slab_atom_Å": 0.48, "wavenumbers_cm-1": "32 37 58 60 73 82 102 123 137 159 170 184 204 224 239 268 301 315 370 404 419 441 462 494 554 641 669 775 815 864 898 899 914 927 930 993 1015 1022 1104 1115 1124 1145 1153 1173 1276 1299 1314 1337 1348 1352 1355 1370 1372 1404 1419 1422 1426 1429 1432 1438 1445 1449 1450 1457 1461 1571 2638 2931 2932 2934 2935 2958 2982 2992 2997 2998 3008 3009 3011 3012 3013 3019 3112 3151", "poses_and_their_eV_above_it_on_the_structures_mesh": [["N to 1 Al", 0.0], ["C to 1 Ni; N to 1 Al and 1 Ni; N to 1 Al", 0.23]], "structure_Å": "C1 0.00 0.00 4.91; H2 0.86 -0.41 5.46; H3 -0.91 -0.49 5.29; H4 -0.07 1.06 5.12; C5 0.15 -0.28 3.43; N6 0.15 0.66 2.50; C7 0.13 2.10 2.86; H8 0.19 2.60 1.85; C9 1.39 2.59 3.58; H10 1.44 2.29 4.63; H11 1.43 3.69 3.53; H12 2.29 2.20 3.07; C13 -1.19 2.60 3.43; H14 -1.22 3.70 3.35; H15 -1.36 2.35 4.49; H16 -2.03 2.20 2.85; N17 0.30 -1.57 3.10; H18 0.40 -1.79 2.09; C19 0.14 -2.74 3.98; H20 0.25 -2.38 5.02; C21 1.25 -3.75 3.71; H22 1.18 -4.59 4.41; H23 1.19 -4.15 2.69; H24 2.25 -3.28 3.83; C25 -1.25 -3.35 3.82; H26 -1.37 -4.21 4.49; H27 -1.40 -3.70 2.78; H28 -2.04 -2.62 4.04; Al(s) 0.17 0.42 0.48"}, "run_times": ["a search for a fragment's poses with the learned potential PET-MAD (140 atoms): 925 s on 16 vCPUs (AMD EPYC).", "relaxations with a learned potential, and not DFT (140 atoms): 31 s on one shared H100.", "rev-vdW-DF2 relaxation of a slab, 5 runs (112 to 140 atoms): 39 to 379 s each on 16 vCPUs (AMD EPYC, Intel Xeon).", "rev-vdW-DF2 single point on a slab, with a search for lower electronic states, 3 runs (112 to 140 atoms): 30 to 446 s each on 16 vCPUs (AMD EPYC).", "r²SCAN+rVV10 single point on a slab, with a search for lower electronic states, 2 runs (112 to 140 atoms): 181 to 811 s each on 16 vCPUs (AMD EPYC, Intel Xeon).", "optB88-vdW single point on a slab, with a search for lower electronic states, 2 runs (112 to 140 atoms): 49 to 466 s each on 16 vCPUs (AMD EPYC, Intel Xeon).", "RPBE single point on a slab, with a search for lower electronic states, 2 runs (112 to 140 atoms): 39 to 97 s each on 16 vCPUs (AMD EPYC, Intel Xeon).", "rev-vdW-DF2 force constants of an adsorbate by finite differences in the DFT code, 5 runs (140 atoms): 781 to 2,864 s each on 16 vCPUs (AMD EPYC, Intel Xeon)."]}